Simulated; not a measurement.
{"formula": "KLaSiS4", "space_group": "P2_1/m", "property": "effective masses", "method": {"name": "r²SCAN+rVV10 without spin–orbit coupling or phonons, as the bare bands' conductivity masses, averaged over each edge's carriers at 300 K", "program": "The DFT code and BoltzTraP2 26.3.1", "known_error": "In our tests against HSE06 with spin–orbit coupling, r²SCAN's mean masses were 8% off for the electrons of 12 semiconductors and 13% off for the holes of nine, which were mostly too light."}, "notes": ["A carrier's mass is the harmonic mean over directions.", "The distance to the next band is the least at one k-point, among the states within 0.1 eV of the edge.", "Values are capped at 50 mₑ. A heavier mass is only rough, and the interpolation's noise can make it far too light.", "Coordinates of k are in the reciprocal axes of the conventional cell.", "The remaining notes are on the crystal's structure and ground state.", "The gap in r²SCAN+rVV10 is typically 20 to 30% too narrow, by our tests."], "caution": "Some of these results are doubtful; see the notes after them.", "values": {"electron_mass_mₑ": 1.5, "electron_masses_by_direction_mₑ": {"along b": 1.0, "at 15° from [10−1]": 1.4, "along [101]": 3.5}, "electron_density_of_states_mass_mₑ": 2.1, "effective_density_of_conduction_states_at_300_K_per_cm3": 7.6e+19, "conduction_bottom_at": "near k = (0.42, 0, −0.08)", "distance_to_the_next_conduction_band_eV": 0.4, "hole_mass_mₑ": 0.84, "hole_masses_by_direction_mₑ": {"along b": 0.29, "at 3° from a": 12, "at 3° from the normal to the ab plane": "over 50"}, "hole_density_of_states_mass_mₑ": 2.9, "effective_density_of_valence_states_at_300_K_per_cm3": 1.2e+20, "valence_top_at": "Γ", "distance_to_the_next_valence_band_eV": 0.16}, "structure": {"cell": {"a": 6.564, "b": 6.571, "c": 8.604, "beta": 107.51}, "sites": [["K", "2e", 0.2218, 0.25, 0.4326], ["La", "2e", 0.267, 0.25, 0.9476], ["Si", "2e", 0.7103, 0.25, 0.8092], ["S", "2e", 0.8898, 0.25, 0.0619], ["S", "2e", 0.906, 0.25, 0.6564], ["S", "4f", 0.5002, 0.0024, 0.2317]], "relaxed_in": "r²SCAN+rVV10", "starting_structure": "a calculated one from the Materials Project"}, "ground_state": {"method": "r²SCAN+rVV10", "program": "dft", "energy_above_hull_meV_per_atom": 0, "magnetic_order": "none"}, "notes_on_the_results": {"notes": ["Holes, whose edge lies at Γ: 0.29 mₑ along b, 11.7 at 3° from a and 68 at 3° from the normal to the ab plane, with a harmonic mean of 0.84. Their density-of-states mass, with all bands and valleys, is 2.90 mₑ. At the edge's own wavevector, the next band lies 0.25 eV lower. Among the states within 0.1 eV of the edge, that vertical distance falls to about 0.16 eV.", "HSE06 puts the conduction bottom at zone-boundary point k = (0.5, 0, 0), so the electrons' masses may differ from these."]}, "run_times": {"this_property": ["r²SCAN+rVV10 single point with band energies, 6 runs (14 atoms, 24 k-points): from 9 s (bands at 53 k-points) to 20 s (bands at 320 k-points) on 16 vCPUs (AMD EPYC), summing to 93 s.", "r²SCAN+rVV10 single point with band energies (14 atoms, 24 k-points, bands at 1 k-point): 7 s on 4 vCPUs (AMD EPYC).", "BoltzTraP2, band interpolation and Boltzmann transport (14 atoms, 6 bands, 769 irreducible k-points): 21 s on 4 vCPUs (Intel Xeon).", "Together these used 27 vCPU-minutes."]}}